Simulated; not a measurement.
{"formula": "FeOF", "space_group": "P4_2/m", "property": "effective masses", "method": {"name": "r²SCAN+U without spin–orbit coupling or phonons, as the bare bands' conductivity masses, averaged over each edge's carriers at 300 K", "program": "The DFT code and BoltzTraP2 26.3.1"}, "notes": ["A carrier's mass is the harmonic mean over directions.", "The distance to the next band is the least at one k-point, among the states within 0.1 eV of the edge.", "The moments are held in their order, which a real crystal may have lost at 300 K. Another order, even of nearly the same energy, can halve or double a heavy mass.", "These masses can depend strongly on the U, and with the same U two codes differed by a quarter in one of our tests. Real carriers in such a crystal may hop as small polarons, which are left out.", "Coordinates of k are in the reciprocal axes of the conventional cell.", "The remaining notes are on the crystal's structure and ground state.", "In our tests on oxides, the gap in r²SCAN with a U missed measured ones by 0.5 eV on average, and was about as often too wide as too narrow.", "r²SCAN+U can choose the wrong magnetic order, or give one to a crystal that really has none."], "caution": "Some of these results are doubtful; see the notes after them.", "values": {"electron_mass_mₑ": 21, "electron_masses_by_direction_mₑ": {"in the ab plane": 28, "along c": 13}, "electron_density_of_states_mass_mₑ": 26, "effective_density_of_conduction_states_at_300_K_per_cm3": 3.4e+21, "conduction_bottom_at": "X", "distance_to_the_next_conduction_band_of_its_spin_eV": 0.0, "hole_mass_mₑ": 3.5, "hole_masses_by_direction_mₑ": {"in the ab plane": 3.8, "along c": 3.0}, "hole_density_of_states_mass_mₑ": 7.6, "effective_density_of_valence_states_at_300_K_per_cm3": 5.3e+20, "valence_top_at": "near k = (0.5, 0.03, 0.16)", "distance_to_the_next_valence_band_of_its_spin_eV": 0.0}, "structure": {"cell": {"a": 6.567, "c": 3.038}, "sites": [["Fe", "4j", 0.2267, 0.2371, 0], ["O", "4j", 0.2596, 0.9515, 0], ["F", "4j", 0.2638, 0.5537, 0]], "relaxed_in": "r²SCAN+U (U = 2.5 eV on Fe)", "starting_structure": "a calculated one from the Materials Project"}, "ground_state": {"method": "r²SCAN+U", "program": "dft", "energy_above_hull_meV_per_atom": 2, "magnetic_order": "antiferromagnetic"}, "notes_on_the_results": {"on_the_method": {"known_error": "We have no test on magnets or on bands as narrow as its electrons' and holes', whose masses depend strongly on the functional and the U, and whose real carriers often hop as small polarons."}}, "run_times": {"this_property": ["r²SCAN+U single point with band energies, 6 runs (12 atoms, 300 k-points, spin-polarised): from 13 s (bands at 1 k-point) to 37 s (bands at 320 k-points) on 16 vCPUs (AMD EPYC), summing to 2.4 min.", "BoltzTraP2, band interpolation and Boltzmann transport (12 atoms, 20 bands, 631 irreducible k-points): 15 s on 4 vCPUs (Intel Xeon).", "Together these used 39 vCPU-minutes."]}}